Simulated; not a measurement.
{"series": "Hf0.5Zr0.5O2 with 2n Y on cation sites and n W on cation sites, in a cell of 32 formula units, stress-free", "what_changes": "the number n", "about": "These values are gathered from the members' own records, and the series may have further members that aren't given here. A pair of members is compared in the methods that have both. The methods disagree on it if two put it in opposite orders, each by more than any stated margin, and it's otherwise too close to tell if one is within that margin. Signs are counted likewise. A percentage is null where the mean size is within the margin. Agreement between methods doesn't show that they're right.", "quantities": [{"quantity": "the monoclinic (P2₁/c) phase's energy over the polar phase's, in meV per formula unit", "methods_and_checks": ["DFT, from structures that the learned potential PET-MAD proposed. Each semilocal functional has its own relaxations, and any other method is a single point on those of r²SCAN+rVV10. The nearest checks against measurements follow, for r²SCAN+rVV10. The tetragonal phase's energy over the monoclinic's at 0 K, against the heats of that change in hot HfO2 and ZrO2: 28% too high on 2 values (mark 30%); the change is 98% off. This missed our marks. Whether the dopants with which one lab found a high remanent polarisation (Y, La, Sr, Ba, Nd, Sm and Er) favour polar over monoclinic HfO2, at 6.25%, more than those with a low one (Al, Ga, In, Mg, Co and Ni): 42 of 42 pairs go the right way. This met our marks. The order within either group wasn't tested. Which way HfO2's phases move with more Y, Sr, Ba, Mg or Ce, against experiment: 5 of 6 go the right way. This met our marks. The wrong one is Mg's."], "members": [{"member": "n = 0 (Hf16Zr16O64)", "r²SCAN+rVV10": -38.9, "r²SCAN": -55.7, "PBEsol": -56.4, "LDA": -44.2, "HSE06": -65.6}, {"member": "n = 1 (Zr15Hf14Y2WO64)", "r²SCAN+rVV10": -30.4, "r²SCAN": -46.7, "PBEsol": -48.1, "LDA": -36.0, "HSE06": -56.4}, {"member": "n = 2 (Hf13Zr13Y4W2O64)", "r²SCAN+rVV10": -29.7, "r²SCAN": -43.3, "PBEsol": -47.9, "LDA": -38.3, "HSE06": -52.3}], "agreement": {"margin": 2.0, "all methods": {"on_each_member's_sign": {"agree": 3, "disagree": 0}, "on_each_pair's_order": {"agree": 2, "disagree": 1}}, "r²SCAN against r²SCAN+rVV10": {"on_each_member's_sign": {"agree": 3, "disagree": 0}, "on_each_pair's_order": {"agree": 2, "disagree": 0, "too_close_to_tell": 1}, "mean_difference": -15.6, "mean_absolute_difference_as_percent_of_the_mean_size": 47.2, "mean_absolute_difference_in_changes_between_members_as_percent_of_their_mean_size": 34.8}, "PBEsol against r²SCAN+rVV10": {"on_each_member's_sign": {"agree": 3, "disagree": 0}, "on_each_pair's_order": {"agree": 2, "disagree": 0, "too_close_to_tell": 1}, "mean_difference": -17.8, "mean_absolute_difference_as_percent_of_the_mean_size": 53.9, "mean_absolute_difference_in_changes_between_members_as_percent_of_their_mean_size": 7.6}, "LDA against r²SCAN+rVV10": {"on_each_member's_sign": {"agree": 3, "disagree": 0}, "on_each_pair's_order": {"agree": 2, "disagree": 0, "too_close_to_tell": 1}, "mean_difference": -6.5, "mean_absolute_difference_as_percent_of_the_mean_size": 19.7, "mean_absolute_difference_in_changes_between_members_as_percent_of_their_mean_size": 35.9}, "HSE06 against r²SCAN+rVV10": {"on_each_member's_sign": {"agree": 3, "disagree": 0}, "on_each_pair's_order": {"agree": 2, "disagree": 0, "too_close_to_tell": 1}, "mean_difference": -25.1, "mean_absolute_difference_as_percent_of_the_mean_size": 76.1, "mean_absolute_difference_in_changes_between_members_as_percent_of_their_mean_size": 44.6}}}, {"quantity": "the tetragonal (P4₂/nmc) phase's energy over the polar phase's, in meV per formula unit", "methods_and_checks": ["DFT, from structures that the learned potential PET-MAD proposed. Each semilocal functional has its own relaxations, and any other method is a single point on those of r²SCAN+rVV10. The nearest checks against measurements follow, for r²SCAN+rVV10. The tetragonal phase's energy over the monoclinic's at 0 K, against the heats of that change in hot HfO2 and ZrO2: 28% too high on 2 values (mark 30%); the change is 98% off. This missed our marks. Whether the dopants with which one lab found a high remanent polarisation (Y, La, Sr, Ba, Nd, Sm and Er) favour polar over monoclinic HfO2, at 6.25%, more than those with a low one (Al, Ga, In, Mg, Co and Ni): 42 of 42 pairs go the right way. This met our marks. The order within either group wasn't tested. Which way HfO2's phases move with more Y, Sr, Ba, Mg or Ce, against experiment: 5 of 6 go the right way. This met our marks. The wrong one is Mg's."], "members": [{"member": "n = 0 (Hf16Zr16O64)", "r²SCAN+rVV10": 53.9, "r²SCAN": 56.4, "PBEsol": 50.5, "LDA": 39.2, "HSE06": 54.2}, {"member": "n = 1 (Zr15Hf14Y2WO64)", "r²SCAN+rVV10": 28.1, "r²SCAN": 30.1, "PBEsol": 27.1, "LDA": 16.4, "HSE06": 27.9}, {"member": "n = 2 (Hf13Zr13Y4W2O64)", "note": "Its own record lists a doubt. The cell that is listed as tetragonal is so only on average. It has distorted with the cell's own period, and only 50% of the Hf and Zr that could have eight bonds keep them. An undistorted tetragonal phase would lie higher.", "r²SCAN+rVV10": -10.3, "r²SCAN": -13.3, "PBEsol": -8.4, "LDA": -16.8, "HSE06": -14.9}], "agreement": {"margin": 2.0, "all methods": {"on_each_member's_sign": {"agree": 3, "disagree": 0}, "on_each_pair's_order": {"agree": 3, "disagree": 0}}, "r²SCAN against r²SCAN+rVV10": {"on_each_member's_sign": {"agree": 3, "disagree": 0}, "on_each_pair's_order": {"agree": 3, "disagree": 0}, "mean_difference": 0.5, "mean_absolute_difference_as_percent_of_the_mean_size": 8.1, "mean_absolute_difference_in_changes_between_members_as_percent_of_their_mean_size": 8.6}, "PBEsol against r²SCAN+rVV10": {"on_each_member's_sign": {"agree": 3, "disagree": 0}, "on_each_pair's_order": {"agree": 3, "disagree": 0}, "mean_difference": -0.833, "mean_absolute_difference_as_percent_of_the_mean_size": 6.8, "mean_absolute_difference_in_changes_between_members_as_percent_of_their_mean_size": 8.3}, "LDA against r²SCAN+rVV10": {"on_each_member's_sign": {"agree": 3, "disagree": 0}, "on_each_pair's_order": {"agree": 3, "disagree": 0}, "mean_difference": -11.0, "mean_absolute_difference_as_percent_of_the_mean_size": 35.6, "mean_absolute_difference_in_changes_between_members_as_percent_of_their_mean_size": 12.8}, "HSE06 against r²SCAN+rVV10": {"on_each_member's_sign": {"agree": 3, "disagree": 0}, "on_each_pair's_order": {"agree": 3, "disagree": 0}, "mean_difference": -1.5, "mean_absolute_difference_as_percent_of_the_mean_size": 5.5, "mean_absolute_difference_in_changes_between_members_as_percent_of_their_mean_size": 7.6}}}, {"quantity": "the polar phase's gap, in eV", "methods_and_checks": ["DFT, from structures that the learned potential PET-MAD proposed. Each semilocal functional has its own relaxations, and any other method is a single point on those of r²SCAN+rVV10. The gap counts a defect's level. The nearest checks against measurements follow. The HSE06 gap, against a film of Hf0.5Zr0.5O2: 6% too high on 1 value (mark 10%). This met our marks."], "members": [{"member": "n = 0 (Hf16Zr16O64)", "r²SCAN+rVV10": 4.58, "r²SCAN": 4.58, "PBEsol": 4.03, "LDA": 4.05, "HSE06": 5.72}, {"member": "n = 1 (Zr15Hf14Y2WO64)", "r²SCAN+rVV10": 2.93, "r²SCAN": 2.96, "PBEsol": 2.57, "LDA": 2.54, "HSE06": 3.99}, {"member": "n = 2 (Hf13Zr13Y4W2O64)", "r²SCAN+rVV10": 2.78, "r²SCAN": 2.82, "PBEsol": 2.41, "LDA": 2.37, "HSE06": 3.81}], "agreement": {"margin": 0.03, "all methods": {"on_each_member's_sign": {"agree": 3, "disagree": 0}, "on_each_pair's_order": {"agree": 3, "disagree": 0}}, "r²SCAN against r²SCAN+rVV10": {"on_each_member's_sign": {"agree": 3, "disagree": 0}, "on_each_pair's_order": {"agree": 3, "disagree": 0}, "mean_difference": 0.0233, "mean_absolute_difference_as_percent_of_the_mean_size": 0.7, "mean_absolute_difference_in_changes_between_members_as_percent_of_their_mean_size": 2.2}, "PBEsol against r²SCAN+rVV10": {"on_each_member's_sign": {"agree": 3, "disagree": 0}, "on_each_pair's_order": {"agree": 3, "disagree": 0}, "mean_difference": -0.427, "mean_absolute_difference_as_percent_of_the_mean_size": 12.4, "mean_absolute_difference_in_changes_between_members_as_percent_of_their_mean_size": 10.6}, "LDA against r²SCAN+rVV10": {"on_each_member's_sign": {"agree": 3, "disagree": 0}, "on_each_pair's_order": {"agree": 3, "disagree": 0}, "mean_difference": -0.443, "mean_absolute_difference_as_percent_of_the_mean_size": 12.9, "mean_absolute_difference_in_changes_between_members_as_percent_of_their_mean_size": 7.8}, "HSE06 against r²SCAN+rVV10": {"on_each_member's_sign": {"agree": 3, "disagree": 0}, "on_each_pair's_order": {"agree": 3, "disagree": 0}, "mean_difference": 1.08, "mean_absolute_difference_as_percent_of_the_mean_size": 31.4, "mean_absolute_difference_in_changes_between_members_as_percent_of_their_mean_size": 6.1}}}, {"quantity": "the barrier to uniform reversal by the tetragonal structure, in meV per formula unit", "methods_and_checks": ["DFT, from structures that the learned potential PET-MAD proposed. Each semilocal functional has its own relaxations, and any other method is a single point on those of r²SCAN+rVV10. A barrier is its top over the starting state, so it leaves out the larger climb from any lower structure on the way. Barriers have no measured values. The nearest checks against measurements follow, for r²SCAN+rVV10. The steepest slope of a uniform reversal's energy against its polarisation, on the route where it's least, against the coercive fields along c of (111) HfO2 films with Ce, Y or Zr: 7.7 times as large on 5 values (mark 50%). This missed our marks. Films switch by nuclei and moving walls."], "members": [{"member": "n = 0 (Hf16Zr16O64)", "r²SCAN+rVV10": 62.2, "r²SCAN": 61.1, "PBEsol": 59.2, "LDA": 56.9, "HSE06": 59.4}, {"member": "n = 1 (Zr15Hf14Y2WO64)", "r²SCAN+rVV10": 46.8, "r²SCAN": 43.9, "PBEsol": 45.7, "LDA": 45.9, "HSE06": 41.4}, {"member": "n = 2 (Hf13Zr13Y4W2O64)", "r²SCAN+rVV10": 28.0, "r²SCAN": 22.6, "PBEsol": 28.1, "LDA": 31.4, "HSE06": 20.1}], "agreement": {"margin": 2.0, "all methods": {"on_each_member's_sign": {"agree": 3, "disagree": 0}, "on_each_pair's_order": {"agree": 3, "disagree": 0}}, "r²SCAN against r²SCAN+rVV10": {"on_each_member's_sign": {"agree": 3, "disagree": 0}, "on_each_pair's_order": {"agree": 3, "disagree": 0}, "mean_difference": -3.13, "mean_absolute_difference_as_percent_of_the_mean_size": 6.9, "mean_absolute_difference_in_changes_between_members_as_percent_of_their_mean_size": 12.6}, "PBEsol against r²SCAN+rVV10": {"on_each_member's_sign": {"agree": 3, "disagree": 0}, "on_each_pair's_order": {"agree": 3, "disagree": 0}, "mean_difference": -1.33, "mean_absolute_difference_as_percent_of_the_mean_size": 3.1, "mean_absolute_difference_in_changes_between_members_as_percent_of_their_mean_size": 9.1}, "LDA against r²SCAN+rVV10": {"on_each_member's_sign": {"agree": 3, "disagree": 0}, "on_each_pair's_order": {"agree": 3, "disagree": 0}, "mean_difference": -0.933, "mean_absolute_difference_as_percent_of_the_mean_size": 7.0, "mean_absolute_difference_in_changes_between_members_as_percent_of_their_mean_size": 25.4}, "HSE06 against r²SCAN+rVV10": {"on_each_member's_sign": {"agree": 3, "disagree": 0}, "on_each_pair's_order": {"agree": 3, "disagree": 0}, "mean_difference": -5.37, "mean_absolute_difference_as_percent_of_the_mean_size": 11.8, "mean_absolute_difference_in_changes_between_members_as_percent_of_their_mean_size": 14.9}}}, {"quantity": "the barrier to uniform reversal across the cation planes, in meV per formula unit", "methods_and_checks": ["DFT, from structures that the learned potential PET-MAD proposed. Each semilocal functional has its own relaxations, and any other method is a single point on those of r²SCAN+rVV10. A barrier is its top over the starting state, so it leaves out the larger climb from any lower structure on the way. Barriers have no measured values. The nearest checks against measurements follow, for r²SCAN+rVV10. The steepest slope of a uniform reversal's energy against its polarisation, on the route where it's least, against the coercive fields along c of (111) HfO2 films with Ce, Y or Zr: 7.7 times as large on 5 values (mark 50%). This missed our marks. Films switch by nuclei and moving walls."], "members": [{"member": "n = 0 (Hf16Zr16O64)", "r²SCAN+rVV10": 148.2, "r²SCAN": 161.8, "PBEsol": 152.4, "LDA": 148.3, "HSE06": 181.5}, {"member": "n = 1 (Zr15Hf14Y2WO64)", "r²SCAN+rVV10": 146.6, "r²SCAN": 159.6, "PBEsol": 149.8, "LDA": 146.5, "HSE06": 178.9}, {"member": "n = 2 (Hf13Zr13Y4W2O64)", "r²SCAN+rVV10": 165.7, "r²SCAN": 178.5, "PBEsol": 162.5, "LDA": 156.2, "HSE06": 199.6}], "agreement": {"margin": 2.0, "all methods": {"on_each_member's_sign": {"agree": 3, "disagree": 0}, "on_each_pair's_order": {"agree": 2, "disagree": 0, "too_close_to_tell": 1}}, "r²SCAN against r²SCAN+rVV10": {"on_each_member's_sign": {"agree": 3, "disagree": 0}, "on_each_pair's_order": {"agree": 2, "disagree": 0, "too_close_to_tell": 1}, "mean_difference": 13.1, "mean_absolute_difference_as_percent_of_the_mean_size": 8.6, "mean_absolute_difference_in_changes_between_members_as_percent_of_their_mean_size": 4.2}, "PBEsol against r²SCAN+rVV10": {"on_each_member's_sign": {"agree": 3, "disagree": 0}, "on_each_pair's_order": {"agree": 2, "disagree": 0, "too_close_to_tell": 1}, "mean_difference": 1.4, "mean_absolute_difference_as_percent_of_the_mean_size": 2.3, "mean_absolute_difference_in_changes_between_members_as_percent_of_their_mean_size": 38.7}, "LDA against r²SCAN+rVV10": {"on_each_member's_sign": {"agree": 3, "disagree": 0}, "on_each_pair's_order": {"agree": 2, "disagree": 0, "too_close_to_tell": 1}, "mean_difference": -3.17, "mean_absolute_difference_as_percent_of_the_mean_size": 2.1, "mean_absolute_difference_in_changes_between_members_as_percent_of_their_mean_size": 50.3}, "HSE06 against r²SCAN+rVV10": {"on_each_member's_sign": {"agree": 3, "disagree": 0}, "on_each_pair's_order": {"agree": 2, "disagree": 0, "too_close_to_tell": 1}, "mean_difference": 33.2, "mean_absolute_difference_as_percent_of_the_mean_size": 21.6, "mean_absolute_difference_in_changes_between_members_as_percent_of_their_mean_size": 8.4}}}, {"quantity": "the barrier on the lowest free path found, in meV per formula unit", "methods_and_checks": ["DFT, from structures that the learned potential PET-MAD proposed. Each semilocal functional has its own relaxations, and any other method is a single point on those of r²SCAN+rVV10. A barrier is its top over the starting state, so it leaves out the larger climb from any lower structure on the way. On a free path the rows of atoms needn't reverse in step, so its barrier depends on the cell's size. The main method is r²SCAN+rVV10. The other methods have only the saddle that is highest in the main one. Barriers have no measured values. The nearest checks against measurements follow, for r²SCAN+rVV10. The steepest slope of a uniform reversal's energy against its polarisation, on the route where it's least, against the coercive fields along c of (111) HfO2 films with Ce, Y or Zr: 7.7 times as large on 5 values (mark 50%). This missed our marks. Films switch by nuclei and moving walls."], "members": [{"member": "n = 0 (Hf16Zr16O64)", "r²SCAN+rVV10": 56.8, "r²SCAN": 61.4, "PBEsol": 56.3, "LDA": 55.9}, {"member": "n = 1 (Zr15Hf14Y2WO64)", "note": "Its own record lists a doubt. r²SCAN+rVV10 found no saddle near the free path's top, which was only relaxed across PET-MAD's path, and wasn't relaxed in other functionals.", "r²SCAN+rVV10": 35.5, "HSE06": 31.0}, {"member": "n = 2 (Hf13Zr13Y4W2O64)", "note": "Its own record lists a doubt. On the free path HSE06 has only a point at the r²SCAN+rVV10 top, and is much lower there. Its own top may lie elsewhere on that path and be higher.", "r²SCAN+rVV10": 18.8, "r²SCAN": 13.3, "PBEsol": 19.3, "LDA": 25.0, "HSE06": 10.2}]}, {"quantity": "the polarisation that reverses by the tetragonal structure, in μC/cm²", "methods_and_checks": ["DFT, from structures that the learned potential PET-MAD proposed. Each semilocal functional has its own relaxations, and any other method is a single point on those of r²SCAN+rVV10. The nearest checks against measurements follow, for r²SCAN+rVV10. The polarisation by the tetragonal route, against spontaneous ones inferred from Y-doped HfO2 films: 12% off on 3 values (mark 20%). This met our marks. That polarisation, against √3 times the remanent one of (111) HfO2 films with Ce, Y or Zr: 2.1 times as large on 5 values (mark 20%); the changes are 46% off; 2 of 2 go the right way. This missed our marks. A remanent value counts only the part of a film that is polar and switches."], "members": [{"member": "n = 0 (Hf16Zr16O64)", "r²SCAN+rVV10": 53.8, "r²SCAN": 52.0, "PBEsol": 54.5, "LDA": 56.7}, {"member": "n = 1 (Zr15Hf14Y2WO64)", "r²SCAN+rVV10": 52.7, "r²SCAN": 50.4, "PBEsol": 53.2, "LDA": 55.6}, {"member": "n = 2 (Hf13Zr13Y4W2O64)", "r²SCAN+rVV10": 49.3, "r²SCAN": 46.2, "PBEsol": 49.8, "LDA": 52.8}], "agreement": {"margin": 0.3, "all methods": {"on_each_member's_sign": {"agree": 3, "disagree": 0}, "on_each_pair's_order": {"agree": 3, "disagree": 0}}, "r²SCAN against r²SCAN+rVV10": {"on_each_member's_sign": {"agree": 3, "disagree": 0}, "on_each_pair's_order": {"agree": 3, "disagree": 0}, "mean_difference": -2.4, "mean_absolute_difference_as_percent_of_the_mean_size": 4.6, "mean_absolute_difference_in_changes_between_members_as_percent_of_their_mean_size": 28.9}, "PBEsol against r²SCAN+rVV10": {"on_each_member's_sign": {"agree": 3, "disagree": 0}, "on_each_pair's_order": {"agree": 3, "disagree": 0}, "mean_difference": 0.567, "mean_absolute_difference_as_percent_of_the_mean_size": 1.1, "mean_absolute_difference_in_changes_between_members_as_percent_of_their_mean_size": 4.4}, "LDA against r²SCAN+rVV10": {"on_each_member's_sign": {"agree": 3, "disagree": 0}, "on_each_pair's_order": {"agree": 3, "disagree": 0}, "mean_difference": 3.1, "mean_absolute_difference_as_percent_of_the_mean_size": 6.0, "mean_absolute_difference_in_changes_between_members_as_percent_of_their_mean_size": 13.3}}}, {"quantity": "the polarisation that reverses across the cation planes, in μC/cm²", "methods_and_checks": ["DFT, from structures that the learned potential PET-MAD proposed. Each semilocal functional has its own relaxations, and any other method is a single point on those of r²SCAN+rVV10. The nearest checks against measurements follow, for r²SCAN+rVV10. The polarisation by the tetragonal route, against spontaneous ones inferred from Y-doped HfO2 films: 12% off on 3 values (mark 20%). This met our marks. That polarisation, against √3 times the remanent one of (111) HfO2 films with Ce, Y or Zr: 2.1 times as large on 5 values (mark 20%); the changes are 46% off; 2 of 2 go the right way. This missed our marks. A remanent value counts only the part of a film that is polar and switches."], "members": [{"member": "n = 0 (Hf16Zr16O64)", "r²SCAN+rVV10": 67.3, "r²SCAN": 68.5, "PBEsol": 67.0, "LDA": 66.7}, {"member": "n = 1 (Zr15Hf14Y2WO64)", "r²SCAN+rVV10": 67.5, "r²SCAN": 69.0, "PBEsol": 67.3, "LDA": 67.0}, {"member": "n = 2 (Hf13Zr13Y4W2O64)", "r²SCAN+rVV10": 70.6, "r²SCAN": 74.0, "PBEsol": 70.4, "LDA": 69.5}], "agreement": {"margin": 0.3, "all methods": {"on_each_member's_sign": {"agree": 3, "disagree": 0}, "on_each_pair's_order": {"agree": 2, "disagree": 0, "too_close_to_tell": 1}}, "r²SCAN against r²SCAN+rVV10": {"on_each_member's_sign": {"agree": 3, "disagree": 0}, "on_each_pair's_order": {"agree": 2, "disagree": 0, "too_close_to_tell": 1}, "mean_difference": 2.03, "mean_absolute_difference_as_percent_of_the_mean_size": 3.0, "mean_absolute_difference_in_changes_between_members_as_percent_of_their_mean_size": 66.7}, "PBEsol against r²SCAN+rVV10": {"on_each_member's_sign": {"agree": 3, "disagree": 0}, "on_each_pair's_order": {"agree": 2, "disagree": 0, "too_close_to_tell": 1}, "mean_difference": -0.233, "mean_absolute_difference_as_percent_of_the_mean_size": 0.3, "mean_absolute_difference_in_changes_between_members_as_percent_of_their_mean_size": 3.0}, "LDA against r²SCAN+rVV10": {"on_each_member's_sign": {"agree": 3, "disagree": 0}, "on_each_pair's_order": {"agree": 2, "disagree": 0, "too_close_to_tell": 1}, "mean_difference": -0.733, "mean_absolute_difference_as_percent_of_the_mean_size": 1.1, "mean_absolute_difference_in_changes_between_members_as_percent_of_their_mean_size": 18.2}}}]}